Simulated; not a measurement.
{"material": "amorphous Al₆₅Si₃₅ oxynitride with 7% N", "family": "silicate glasses and oxynitrides", "design": {"base": "Al", "second": "Si", "second_percent": 35, "third": null, "third_percent": 0, "fourth": null, "fourth_percent": 0, "nitrogen": 7}, "nominal_atomic_percent": {"Al": 24.82, "N": 4.33, "O": 57.48, "Si": 13.37}, "method": "One cell of this glass, which learned potentials quenched from the melt and DFT then relaxed. One cell's values scatter about the glass's. Springs kept the hot anions from pairing. So fast a quench leaves more disorder than a real glass has, and the composition may really crystallise or unmix. VASP then calculated the cells in r²SCAN+rVV10 at one k-point, without spin. A cell counts as relaxed if no force is over 0.15 eV/Å. A learned potential proposes how the ions follow a strain or a field, and directions in which it slides are pinned. That can leave one cell's modulus a fifth too high. The moduli are Voigt's averages, an upper bound. Neighbours are counted within 1.32 times the cation's usual distance to its three nearest anions, and their means are over the cations. The mean bond length averages each kind of bond's median. The formation energy is from the elements' crystals and molecules, whose runs had their own cutoff and k-meshes, with no correction. The electrons' responses are plain r²SCAN's. The spectrum is of independent electrons on a finer mesh, with the empty bands raised by HSE06's shift. Tauc's line is fitted where α is 30,000 to 200,000 per cm, and no gap is given where it ends well below the cells' lowest transitions. The index is at 633 nm, from ε∞ in a finite field, with that spectrum's dispersion.", "check_against_measurements": {"summary": "Against measurements on dense films and bulk glasses of oxides and oxynitrides, this method's mean error, and its root-mean-square error in a change, were: density 1% low and 5% (45 cases); Young's modulus 18% low and 21% (29 cases); index 1% high and 3% (34 cases); dielectric constant κ 3% low and 37% (76 cases); Tauc gap 13% low and 23% (31 cases, and 1 with no value). Over amorphous materials of all sorts, they were 1% high and 2% for 50 bond lengths, and 1% high and 13% for 53 coordination numbers. No formation energy or thermal conductivity was compared.", "properties": {"density": {"bar": "met", "least_change_taken_as_resolved": "12%"}, "Young's modulus": {"bar": "missed, with an error in a change of 21% (23% among films), against a bar of 11% and 64% for predicting no change", "least_change_taken_as_resolved": "26%"}, "refractive index": {"bar": "missed, with an error in a change of 4.1% among films, against a bar of 3.5% and 19% for predicting no change", "least_change_taken_as_resolved": "7%"}, "dielectric constant κ": {"bar": "missed, with an error in a change of 37% (45% among films), against a bar of 15% and 90% for predicting no change", "least_change_taken_as_resolved": "57%"}, "Tauc gap": {"bar": "missed, with an error in a change of 23%, against a bar of 9% and 39% for predicting no change", "least_change_taken_as_resolved": "26%"}, "mean bond length": {"bar": "missed, with an error in a change of 2.7% among films, against a bar of 2% and 22% for predicting no change", "least_change_taken_as_resolved": "4%"}, "mean coordination number": {"bar": "missed, with an error in a change of 13% (15% among films), against a bar of 10% and 69% for predicting no change", "least_change_taken_as_resolved": "17%"}}}, "atoms_in_the_cell": {"Al": 24, "N": 4, "O": 56, "Si": 13}, "density_g_per_cm3": 3.038, "youngs_modulus_gpa": 167.607, "mean_coordination": 4.459, "mean_bond_length_angstrom": 1.771, "formation_energy_ev_per_atom": -2.962, "static_dielectric_constant": 7.555, "refractive_index": 1.67, "tauc_gap_ev": 5.733, "bulk_modulus_gpa": 112.324, "shear_modulus_gpa": 66.973, "electronic_dielectric_constant": 2.747, "hse06_gap_between_levels_at_gamma_ev": 4.724, "failures": [], "structure_from_the_learned_potential": {"cubic_cell_side_angstrom": 10.255, "positions_angstrom": {"Al": [[8.326, 4.075, 7.649], [4.691, 3.094, 4.023], [8.343, 7.258, 2.899], [6.969, 5.235, 9.625], [1.023, 0.233, 5.195], [3.759, 7.028, 6.846], [0.621, 6.916, 3.313], [0.656, 1.88, 7.551], [4.29, 9.275, 0.134], [6.542, 1.661, 6.091], [2.456, 10.165, 2.01], [6.735, 7.882, 7.413], [8.024, 9.326, 5.095], [1.055, 7.43, 8.468], [3.401, 1.979, 6.571], [10.198, 9.941, 2.712], [2.711, 3.306, 9.09], [5.767, 8.779, 2.773], [1.921, 4.313, 1.378], [6.584, 8.016, 10.104], [3.708, 6.208, 9.708], [0.581, 0.218, 9.615], [8.094, 0.228, 8.985], [7.201, 3.876, 3.485]], "N": [[9.964, 8.102, 2.251], [2.059, 0.722, 6.694], [3.508, 8.812, 6.344], [4.988, 7.1, 2.635]], "O": [[5.443, 2.299, 0.068], [9.647, 0.694, 8.189], [1.175, 4.372, 9.995], [7.87, 0.912, 5.061], [8.521, 5.419, 6.591], [7.364, 8.562, 3.581], [9.315, 9.387, 10.037], [8.083, 2.829, 6.415], [2.744, 6.972, 8.405], [0.952, 4.467, 5.035], [0.967, 0.068, 1.123], [4.457, 2.056, 2.708], [3.867, 9.919, 8.802], [4.786, 1.061, 5.824], [9.826, 9.579, 4.649], [3.374, 3.213, 5.201], [6.591, 1.409, 7.889], [3.676, 0.574, 0.942], [3.083, 8.566, 1.471], [6.62, 3.875, 8.478], [5.443, 6.901, 6.872], [4.701, 9.57, 3.893], [5.885, 9.275, 1.069], [1.486, 3.221, 2.758], [8.984, 0.906, 2.477], [0.298, 5.313, 2.56], [7.951, 7.446, 0.996], [3.043, 5.714, 5.98], [5.985, 5.33, 0.766], [8.675, 4.786, 9.548], [7.091, 6.77, 8.869], [1.423, 9.191, 8.521], [6.955, 9.156, 8.731], [9.859, 3.276, 8.19], [1.631, 0.108, 3.539], [8.269, 8.01, 6.369], [4.206, 2.421, 8.084], [0.388, 6.993, 6.934], [0.146, 1.806, 5.621], [2.931, 5.907, 1.201], [6.321, 9.353, 6.0], [7.394, 5.695, 3.023], [2.034, 3.388, 7.212], [2.308, 7.086, 3.495], [9.507, 6.77, 4.474], [1.547, 1.76, 9.139], [4.8, 7.575, 9.942], [9.086, 3.393, 4.02], [0.195, 7.067, 9.935], [7.392, 2.962, 2.055], [3.092, 3.117, 0.7], [7.786, 1.285, 0.051], [6.277, 2.958, 4.793], [3.824, 4.668, 9.048], [5.323, 4.478, 3.172], [9.692, 2.811, 0.759]], "Si": [[4.256, 2.081, 1.137], [5.71, 2.491, 8.747], [5.845, 5.727, 2.305], [9.5, 7.984, 0.582], [0.386, 4.03, 3.583], [2.782, 9.691, 7.643], [8.409, 1.93, 1.363], [8.909, 2.19, 5.202], [9.937, 3.783, 9.76], [4.766, 9.624, 5.507], [2.325, 4.347, 5.893], [3.341, 7.144, 2.275], [9.291, 6.733, 6.135]]}}, "structure_relaxed_by_dft": {"cubic_cell_side_angstrom": 10.241, "positions_angstrom": {"Al": [[8.313, 4.066, 7.642], [4.68, 3.086, 4.026], [8.328, 7.243, 2.888], [6.946, 5.232, 9.608], [1.024, 0.227, 5.189], [3.771, 7.01, 6.83], [0.621, 6.899, 3.3], [0.652, 1.884, 7.537], [4.283, 9.27, 0.134], [6.529, 1.664, 6.084], [2.439, 10.158, 1.997], [6.722, 7.879, 7.383], [8.008, 9.31, 5.083], [1.063, 7.413, 8.451], [3.39, 1.977, 6.562], [10.179, 9.921, 2.716], [2.702, 3.303, 9.09], [5.767, 8.784, 2.765], [1.917, 4.313, 1.394], [6.573, 8.012, 10.078], [3.712, 6.197, 9.698], [0.575, 0.214, 9.593], [8.078, 0.237, 8.956], [7.188, 3.878, 3.494]], "N": [[9.947, 8.084, 2.238], [2.051, 0.718, 6.686], [3.502, 8.795, 6.331], [4.988, 7.102, 2.648]], "O": [[5.441, 2.284, 0.073], [9.634, 0.692, 8.162], [1.188, 4.366, 9.982], [7.849, 0.9, 5.058], [8.526, 5.402, 6.577], [7.36, 8.555, 3.568], [9.293, 9.366, 10.004], [8.078, 2.821, 6.41], [2.752, 6.95, 8.386], [0.936, 4.46, 5.038], [0.948, 0.071, 1.114], [4.464, 2.036, 2.719], [3.87, 9.906, 8.786], [4.776, 1.063, 5.815], [9.808, 9.562, 4.646], [3.363, 3.213, 5.198], [6.581, 1.4, 7.88], [3.661, 0.578, 0.935], [3.075, 8.558, 1.468], [6.61, 3.865, 8.465], [5.456, 6.873, 6.812], [4.697, 9.57, 3.88], [5.881, 9.274, 1.061], [1.51, 3.196, 2.778], [8.977, 0.914, 2.488], [0.333, 5.288, 2.539], [7.926, 7.432, 0.989], [3.029, 5.715, 5.966], [5.969, 5.323, 0.768], [8.649, 4.779, 9.544], [7.068, 6.762, 8.841], [1.428, 9.172, 8.519], [6.943, 9.149, 8.704], [9.844, 3.272, 8.191], [1.628, 0.095, 3.532], [8.258, 7.996, 6.351], [4.192, 2.413, 8.075], [0.401, 6.992, 6.91], [0.15, 1.804, 5.61], [2.939, 5.901, 1.206], [6.312, 9.337, 5.995], [7.385, 5.681, 3.022], [2.024, 3.385, 7.21], [2.304, 7.077, 3.499], [9.492, 6.749, 4.455], [1.539, 1.761, 9.13], [4.792, 7.57, 9.928], [9.071, 3.392, 4.015], [0.189, 7.045, 9.908], [7.362, 2.949, 2.071], [3.092, 3.119, 0.712], [7.813, 1.306, 0.037], [6.267, 2.966, 4.797], [3.839, 4.652, 9.045], [5.288, 4.476, 3.174], [9.681, 2.849, 0.803]], "Si": [[4.254, 2.078, 1.146], [5.697, 2.486, 8.738], [5.826, 5.719, 2.31], [9.481, 7.967, 0.573], [0.389, 4.008, 3.581], [2.782, 9.673, 7.629], [8.399, 1.94, 1.373], [8.895, 2.177, 5.191], [9.923, 3.792, 9.76], [4.755, 9.611, 5.497], [2.314, 4.345, 5.891], [3.345, 7.141, 2.281], [9.283, 6.722, 6.117]]}}, "run_times": ["melt and quench on the learned potential PET-MAD-S 1.6 (with VASP's single points, to correct its pressure), 6 runs (97 to 102 atoms): 5,917 to 7,199 s each on 4 vCPUs (AMD EPYC).", "r²SCAN+rVV10 relaxation in VASP, 6 runs (97 to 102 atoms): 201 to 452 s each on 16 vCPUs (AMD EPYC, Intel Xeon).", "r²SCAN response to a field in VASP, 4 runs (97 to 102 atoms): 728 to 1,171 s each on 16 vCPUs (AMD EPYC).", "r²SCAN+rVV10 force constants in VASP, 4 runs (97 to 102 atoms): 324 to 545 s each on 16 vCPUs (AMD EPYC, Intel Xeon).", "r²SCAN+rVV10 elastic constants in VASP, 6 runs (97 to 102 atoms): 564 to 930 s each on 16 vCPUs (AMD EPYC).", "HSE06 levels in VASP, 4 runs (97 to 102 atoms): 110 to 150 s each on 16 vCPUs (AMD EPYC, Intel Xeon).", "r²SCAN optical spectrum in VASP, 4 runs (97 to 102 atoms): 498 to 622 s each on 16 vCPUs (AMD EPYC)."]}